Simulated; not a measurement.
{"formula": "Co2As2O7", "space_group": "Cm", "property": "orbital make-up of the electronic states", "method": {"name": "r²SCAN+U (U = 2.3 eV on Co), with Löwdin's projections of the states", "program": "our DFT code", "known_error": "In our tests on eleven compounds of Cr to Ni, VASP's U, which acts on other orbitals than our DFT code's, gave the d states 1 to 9 points more of the valence edge, in one made the lowest empty state another band's, and moved the d states' centre up by up to 0.4 eV and the anion's p down by up to 0.6 in the five where those were compared, while another choice of orbitals often changes a share by 10 to 60% of itself."}, "notes": ["Our DFT code projects the states on free atoms' orbitals, made orthogonal by Löwdin's method, and our own script averages over energy, so counts and shares are approximate.", "A shell's centre is the mean energy of the middle 80% of its filled states, over all its element's atoms, and its marks are the means around their 10% and 90% points. Its count includes its share of the bonds, so a formally empty shell has one too.", "What a shell has below the lowest energy that is counted, as in the 2s bands of N, O and F, is left out, so its count can be short.", "Energies are from the valence-band top, and states are counted down to −12 eV, or −17 for As 4s. A shell may have gaps between its marks, so its centre is a mean and needn't be a level. Weight in a distant band can pull a mark far out, and the centre too.", "The U lowers the filled states of the shell that it acts on and raises the empty ones, so these figures depend on its size.", "The shares of the highest filled and the lowest empty state are means over any states that are degenerate with them. Those within 0.3 eV can differ, since a flatter band nearby can outweigh that state.", "The remaining notes are on the crystal's structure and ground state.", "In our tests on oxides, the gap in r²SCAN with a U missed measured ones by 0.5 eV on average, and was about as often too wide as too narrow.", "r²SCAN+U can choose the wrong magnetic order, or give one to a crystal that really has none."], "caution": "Some of these results are doubtful; see the notes after them.", "structure": {"cell": {"a": 6.539, "b": 8.54, "c": 4.79, "beta": 102.24}, "sites": [["Co", "4b", 0, 0.1922, 0], ["As", "2a", 0.252, 0, 0.6052], ["As", "2a", 0.7212, 0, 0.4146], ["O", "2a", 0.1162, 0, 0.2645], ["O", "2a", 0.5135, 0, 0.5775], ["O", "2a", 0.9117, 0, 0.715], ["O", "4b", 0.2248, 0.3377, 0.2201], ["O", "4b", 0.2534, 0.168, 0.7908]], "relaxed_in": "r²SCAN+U (U = 2.3 eV on Co)", "starting_structure": "a calculated one from the Materials Project"}, "values": {"filled_shells": {"Co 3d": {"electrons_per_atom": 7.2, "centre_eV": -2.31, "lower_mark_eV": -5.0, "upper_mark_eV": -0.2}, "As 4s": {"electrons_per_atom": 0.5, "centre_eV": -9.52, "lower_mark_eV": -11.0, "upper_mark_eV": -5.5}, "As 4p": {"electrons_per_atom": 1.2, "centre_eV": -5.75, "lower_mark_eV": -8.2, "upper_mark_eV": -2.9}, "O 2p": {"electrons_per_atom": 5.1, "centre_eV": -3.35, "lower_mark_eV": -7.0, "upper_mark_eV": -1.0}}, "shares_within_0.3_eV_of_the_valence_band_top_percent": {"Co 3d": 72, "O 2p": 25, "the rest": 2}, "shares_within_0.3_eV_of_the_conduction_band_bottom_percent": {"As 4s": 27, "O 2p": 17, "Co 3d": 2, "As 4p": 1, "the rest": 53}, "shares_of_the_highest_filled_state_percent": {"Co 3d": 70, "O 2p": 28, "the rest": 2}, "shares_of_the_lowest_empty_state_percent": {"As 4s": 27, "O 2p": 14, "the rest": 58}}, "ground_state": {"method": "r²SCAN+U", "program": "our DFT code", "energy_above_hull_meV_per_atom": 19, "magnetic_order": "antiferromagnetic"}, "notes_on_the_results": {"notes": ["The rest of the states lies in shells that aren't named, such as most elements' outer s, or in no orbital, as between the atoms. At the conduction-band bottom it is so large that the named shells are a poor description. Most metals' empty p shells aren't projected on, so their neighbours' counts and shares take in part of that weight.", "The remaining notes are on the crystal's structure and ground state.", "The crystal's relaxation began in space group P1 with 11 atoms in the primitive cell, and ended within 0.03 Å of the higher symmetry of space group Cm.", "Another structure of this formula, a measured one (COD 2104872) in space group P-1, lies 6 meV per atom below the crystal.", "The electrons with a U may settle in several states, and this is the lowest that a search found in this cell."]}, "run_times": {"this_property": ["Our DFT code, r²SCAN+U single point with density of states (22 atoms, 75 k-points, 726-point k-mesh for the density of states, spin-polarised): 9.0 min on 16 vCPUs (AMD EPYC)."]}}